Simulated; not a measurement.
{"formula": "NiSb2F12", "space_group": "P-1", "property": "surface energy and band edges", "of": {"face": "(0 1 1)", "termination": "F, with F at 0.30 Å and F at 0.77 Å beneath it as cut"}, "method": {"name": "r²SCAN+U+rVV10 (U = 2.4 eV on Ni) on a slab, with HSE06 for the band edges that are marked so", "program": "dft", "known_error": "Magnets with a gap are untested, and on ten faces of other crystals ionisation energies were on average 0.8 eV too low in r²SCAN and 0.4 eV off in HSE06, and up to 1.7 and 1.1 too low. No slab in those tests had a U."}, "notes": ["The slab was started in the crystal's magnetic order, and no other was tried at the face.", "The band edges are the crystal's own, and leave out the face's states in the gap.", "Layers, chains or molecules can stay where the learned potential left them, with forces under the limit, so the outer atoms' moves are unsure.", "The moments are sizes, for each element's outermost atoms, however deep those lie. Each is within a sphere whose radius is about 0.4 of its atom's shortest bond, so a change in that bond at the face changes the value by that alone.", "The cut breaks 4.9 Sb–F (1.95 Å) bonds per nm², for the two new faces together.", "With a U, the d or f electrons at a face may have several states, and no other was sought.", "The slab is bare and stoichiometric. A learned potential (PET-OMat) chose its cut and starting positions, from which r²SCAN+U+rVV10 relaxed it, with its middle held. A reconstruction may have been missed.", "The values leave out spin–orbit coupling.", "The remaining notes are on the crystal's structure and ground state.", "In our tests on five chlorides and bromides, the gap in r²SCAN with a U was up to 1.5 eV too narrow. We have tested no fluoride, whose gap may be several eV too narrow.", "r²SCAN+U+rVV10 can choose the wrong magnetic order, or give one to a crystal that really has none."], "caution": "Some of these results are doubtful; see the notes after them.", "structure": {"cell": {"a": 4.903, "b": 5.337, "c": 8.485, "alpha": 74.49, "beta": 89.78, "gamma": 62.97}, "sites": [["Ni", "1a", 0, 0, 0], ["Sb", "2i", 0.2624, 0.511, 0.7343], ["F", "2i", -0.0019, 0.7331, 0.8727], ["F", "2i", 0.0371, 0.2588, 0.4479], ["F", "2i", 0.0665, 0.2615, 0.8018], ["F", "2i", 0.4585, 0.7454, 0.0594], ["F", "2i", 0.4545, 0.7465, 0.7143], ["F", "2i", 0.4595, 0.7462, 0.3692]], "relaxed_in": "r²SCAN+U+rVV10 (U = 2.4 eV on Ni)", "starting_structure": "a guess, made by putting other elements into another crystal's structure, and relaxing or resizing it with learned potentials", "slab": {"atoms": 90, "thickness_A": 27.5, "surface_cell": {"a": 4.9, "b": 8.73, "gamma": 74.1}}}, "values": {"surface_energy_J_per_m2": 0.31, "ionisation_energy_eV": 10.85, "electron_affinity_eV": 6.01, "ionisation_energy_hse06_eV": 11.53, "electron_affinity_hse06_eV": 5.69, "gap_at_face_eV": 4.62, "filled_surface_states_above_valence_top_eV": 0.22, "tensile_surface_stress_averaged_over_directions_N_per_m": 0.2, "outer_atoms_move_out_from_slab_middle_A": {"F": 1.34}, "moment_within_spheres_of_topmost_atoms_μB": {"Ni": 1.76}, "their_moment_within_spheres_in_the_crystal_μB": {"Ni": 1.77}}, "ground_state": {"method": "r²SCAN+U+rVV10", "program": "dft", "energy_above_hull_meV_per_atom": 0, "magnetic_order": "antiferromagnetic"}, "notes_on_the_results": {"notes": ["Relaxing forms new Sb–F bonds of 1.97 Å in place of severed ones.", "It moves F atoms by up to 2.8 Å, so the values are of a face that has rearranged, and may no longer end as it was cut."]}, "run_times": {"this_property": ["The learned potential PET-OMat, first guess at the structure, which DFT may not use (30 atoms): 15 s on 4 vCPUs (AMD EPYC).", "The learned potential PET-OMat, screening and relaxations of candidate slabs, 4 runs: from 1.7 min (at most 96 atoms, 1 face) to 9.0 min (at most 96 atoms, 11 faces) on 16 vCPUs (Intel Xeon), summing to 19 min.", "r²SCAN+U+rVV10 relaxation in a fixed cell, 6 runs (spin-polarised, cell with vacuum): from 45 s (90 atoms, 8 k-points, 3 steps) to 4.4 min (150 atoms, 4 k-points, 6 steps) on 16 vCPUs, summing to 14 min.", "r²SCAN+U+rVV10 single point, 12 runs (spin-polarised): from 10 s (30 atoms, 28 k-points) to 3.1 min (90 atoms, 15 k-points, cell with vacuum) on 16 vCPUs, summing to 14 min.", "r²SCAN+U+rVV10 single point with band energies, 5 runs (spin-polarised): from 14 s (30 atoms, 24 k-points, bands at 1 k-point) to 11 min (150 atoms, 4 k-points, bands at 14 k-points, cell with vacuum) on 16 vCPUs, summing to 21 min.", "HSE06 single point with band energies (30 atoms, 16 k-points, bands at 3 k-points, spin-polarised): 73 s on 16 vCPUs (AMD EPYC).", "HSE06 single point, 3 runs (spin-polarised, cell with vacuum): from 3.4 min (60 atoms, 6 k-points) to 11 min (90 atoms, 4 k-points) on 16 vCPUs, summing to 20 min.", "Together these used 24 vCPU-hours.", "These runs were for 3 cuts of its faces together."]}}